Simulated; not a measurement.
{"formula": "NaAsSe2", "space_group": "Pc", "property": "effective masses", "method": {"name": "r²SCAN+rVV10 without spin–orbit coupling or phonons, as the bare bands' conductivity masses, averaged over each edge's carriers at 300 K", "program": "The DFT code and BoltzTraP2 26.3.1", "known_error": "In our tests against HSE06 with spin–orbit coupling, r²SCAN's mean masses were 8% off for the electrons of 12 semiconductors and 13% off for the holes of nine, which were mostly too light."}, "notes": ["A carrier's mass is the harmonic mean over directions.", "The distance to the next band is the least at one k-point, among the states within 0.1 eV of the edge.", "A density-of-states mass gives the effective density of states at 300 K, and can lie under the conductivity mass where a band isn't parabolic.", "Coordinates of k are in the reciprocal axes of the conventional cell.", "The remaining notes are on the crystal's structure and ground state.", "The gap in r²SCAN+rVV10 is typically 20 to 30% too narrow, by our tests."], "structure": {"cell": {"a": 11.676, "b": 5.906, "c": 11.849, "beta": 90.71}, "sites": [["Na", "2a", 0, 0.003, 0], ["Na", "2a", 0.2439, 0.4865, 0.4927], ["Na", "2a", 0.5002, 0.0234, 0.4734], ["Na", "2a", 0.7409, 0.0273, 0.237], ["As", "2a", 0.2296, 0.0413, 0.7749], ["As", "2a", 0.4779, 0.407, 0.7401], ["As", "2a", 0.7316, 0.4268, 0.9641], ["As", "2a", 0.9801, 0.4852, 0.789], ["Se", "2a", 0.0146, 0.0835, 0.7495], ["Se", "2a", 0.2508, 0.015, 0.9711], ["Se", "2a", 0.2654, 0.449, 0.7423], ["Se", "2a", 0.4889, 0.0144, 0.723], ["Se", "2a", 0.516, 0.4747, 0.9411], ["Se", "2a", 0.7493, 0.0345, 0.9868], ["Se", "2a", 0.768, 0.4734, 0.7605], ["Se", "2a", 0.9901, 0.4951, 0.4854]], "relaxed_in": "r²SCAN+rVV10", "starting_structure": "a measured one from the Crystallography Open Database"}, "values": {"electron_mass_mₑ": 0.55, "electron_masses_by_direction_mₑ": {"along c": 0.26, "along b": 0.64, "along a": 41}, "electron_density_of_states_mass_mₑ": 1.0, "effective_density_of_conduction_states_at_300_K_per_cm3": 2.7e+19, "conduction_bottom_at": "zone-boundary point k = (0.5, 0.5, 0)", "distance_to_the_next_conduction_band_eV": 0.07, "hole_mass_mₑ": 2.5, "hole_masses_by_direction_mₑ": {"at 19° from c": 1.7, "along b": 3.0, "at 19° from the normal to the bc plane": 3.7}, "hole_density_of_states_mass_mₑ": 2.2, "effective_density_of_valence_states_at_300_K_per_cm3": 8.4e+19, "valence_top_at": "zone-boundary point k = (0.5, 0.5, 0)", "distance_to_the_next_valence_band_eV": 0.04}, "ground_state": {"method": "r²SCAN+rVV10", "program": "dft", "energy_above_hull_meV_per_atom": 0, "magnetic_order": "none"}, "run_times": {"this_property": ["r²SCAN+rVV10 single point with band energies, 6 runs (32 atoms, 12 k-points): from 28 s (bands at 25 k-points) to 4.7 min (bands at 320 k-points) on 16 vCPUs (AMD EPYC), summing to 19 min.", "BoltzTraP2, band interpolation and Boltzmann transport (32 atoms, 11 bands, 671 irreducible k-points): 11 s on 4 vCPUs (Intel Xeon).", "Together these used 5.2 vCPU-hours."]}}